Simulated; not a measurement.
{"series": "CH3CH2C(O)CHCHCHCH* + O* → CH3CHC(O)CHCHCHCH* + OH*, on the clean faces of conductors", "what_changes": "the face", "about": "These values are gathered from the members' own records, and the series may have further members that aren't given here. A pair of members is compared in the methods that have both. The methods disagree on it if two put it in opposite orders, each by more than any stated margin, and it's otherwise too close to tell if one is within that margin. Signs are counted likewise. A percentage is null where the mean size is within the margin. Agreement between methods doesn't show that they're right.", "quantities": [{"quantity": "the reaction's energy, in eV", "methods_and_checks": ["Plane-wave PAW DFT. rev-vdW-DF2 made the structures and vibrations, from starts that learned potentials proposed, and r²SCAN+rVV10, optB88-vdW and RPBE are single points on those structures. optB88-vdW is close kin to rev-vdW-DF2, so their agreement shows little, and RPBE has no dispersion, so it binds large fragments too weakly. A star marks what is adsorbed. Each fragment is alone in its cell on a clean face, where a film that grows is crowded and rough. Energies are electronic, with no zero-point energy unless they say so. Against 9 binding energies of H, O and small molecules on Ru, Rh and Ir, derived from measurements, the mean absolute error was 0.33 eV (29% of the mean size) in rev-vdW-DF2, 0.49 (43%) in r²SCAN+rVV10, 0.33 (29%) in optB88-vdW and 0.29 (25%) in RPBE. In rev-vdW-DF2, all of them were too strong. RPBE's error is mostly that of NH₃ and two alkanes, which it binds too weakly or not at all. In rev-vdW-DF2, 7 differences between them of over 0.2 eV (0.61 on average) were 25% off, and 100% had the right sign. So rev-vdW-DF2 missed our pass mark (0.2 eV and 25%, with differences under 50% off and 85% right in sign). Trends between faces are barely tested. No measured case had a halogen, a precursor or a large ligand, or was on Mo or a compound."], "members": [{"member": "Ir(111)", "rev-vdW-DF2": -0.17, "r²SCAN+rVV10": -0.3, "optB88-vdW": -0.09, "RPBE": 0.19}, {"member": "Ni(111)", "rev-vdW-DF2": 0.04, "r²SCAN+rVV10": -0.22, "optB88-vdW": 0.07, "RPBE": 0.22}, {"member": "Rh(111)", "rev-vdW-DF2": -0.13, "r²SCAN+rVV10": -0.29, "optB88-vdW": -0.07, "RPBE": 0.21}], "agreement": {"margin": 0.05, "all methods but RPBE": {"on_each_member's_sign": {"agree": 2, "disagree": 1}, "on_each_pair's_order": {"agree": 2, "disagree": 0, "too_close_to_tell": 1}}, "all methods": {"on_each_member's_sign": {"agree": 0, "disagree": 3}, "on_each_pair's_order": {"agree": 0, "disagree": 0, "too_close_to_tell": 3}}, "r²SCAN+rVV10 against rev-vdW-DF2": {"on_each_member's_sign": {"agree": 2, "disagree": 0, "too_close_to_tell": 1}, "on_each_pair's_order": {"agree": 2, "disagree": 0, "too_close_to_tell": 1}, "mean_difference": -0.183, "mean_absolute_difference_as_percent_of_the_mean_size": 161.8, "mean_absolute_difference_in_changes_between_members_as_percent_of_their_mean_size": 61.9}, "optB88-vdW against rev-vdW-DF2": {"on_each_member's_sign": {"agree": 2, "disagree": 0, "too_close_to_tell": 1}, "on_each_pair's_order": {"agree": 2, "disagree": 0, "too_close_to_tell": 1}, "mean_difference": 0.0567, "mean_absolute_difference_as_percent_of_the_mean_size": 50.0, "mean_absolute_difference_in_changes_between_members_as_percent_of_their_mean_size": 23.8}, "RPBE against rev-vdW-DF2": {"on_each_member's_sign": {"agree": 0, "disagree": 2, "too_close_to_tell": 1}, "on_each_pair's_order": {"agree": 0, "disagree": 0, "too_close_to_tell": 3}, "mean_difference": 0.293, "mean_absolute_difference_as_percent_of_the_mean_size": 258.8, "mean_absolute_difference_in_changes_between_members_as_percent_of_their_mean_size": 85.7}}}, {"quantity": "the barrier, as the rise from the reactants to the highest of them, the top and the products, in eV", "methods_and_checks": ["Plane-wave PAW DFT. rev-vdW-DF2 made the structures and vibrations, from starts that learned potentials proposed, and r²SCAN+rVV10, optB88-vdW and RPBE are single points on those structures. optB88-vdW is close kin to rev-vdW-DF2, so their agreement shows little, and RPBE has no dispersion, so it binds large fragments too weakly. A star marks what is adsorbed. Each fragment is alone in its cell on a clean face, where a film that grows is crowded and rough. Energies are electronic, with no zero-point energy unless they say so. Against 15 barriers of small molecules on Ru, Rh, Ir and NiAl, derived from measurements (three are those of functionals that match molecular beams, one of them RPBE), the mean absolute error was 0.41 eV (46% of the mean size) in rev-vdW-DF2, 0.50 (55%) in r²SCAN+rVV10, 0.35 (39%) in optB88-vdW and 0.16 (18%) in RPBE. On average rev-vdW-DF2 put the 7 from the gas 0.56 eV (77%) too low, the 5 splittings on the surface 0.29 eV (31%) too low and the 3 recombinations 0.28 eV (22%) too high. In rev-vdW-DF2, 29 differences between them of over 0.2 eV (0.87 on average) were 58% off, and 86% had the right sign. So rev-vdW-DF2 missed our pass mark (0.2 eV and 25%, with differences under 50% off and 85% right in sign). RPBE met it. Trends between faces are barely tested. No measured case had a halogen, a precursor or a large ligand, or was on Mo or a silicide."], "members": [{"member": "Ir(111)", "rev-vdW-DF2": 0.85, "r²SCAN+rVV10": 0.89, "optB88-vdW": 0.89, "RPBE": 1.04}, {"member": "Ni(111)", "rev-vdW-DF2": 0.8, "r²SCAN+rVV10": 0.67, "optB88-vdW": 0.81, "RPBE": 0.75}, {"member": "Rh(111)", "rev-vdW-DF2": 0.88, "r²SCAN+rVV10": 0.95, "optB88-vdW": 0.86, "RPBE": 0.91}], "agreement": {"margin": 0.05, "all methods but RPBE": {"on_each_member's_sign": {"agree": 3, "disagree": 0}, "on_each_pair's_order": {"agree": 0, "disagree": 0, "too_close_to_tell": 3}}, "all methods": {"on_each_member's_sign": {"agree": 3, "disagree": 0}, "on_each_pair's_order": {"agree": 0, "disagree": 1, "too_close_to_tell": 2}}, "r²SCAN+rVV10 against rev-vdW-DF2": {"on_each_member's_sign": {"agree": 3, "disagree": 0}, "on_each_pair's_order": {"agree": 1, "disagree": 0, "too_close_to_tell": 2}, "mean_difference": -0.00667, "mean_absolute_difference_as_percent_of_the_mean_size": 9.5, "mean_absolute_difference_in_changes_between_members_as_percent_of_their_mean_size": 250.0}, "optB88-vdW against rev-vdW-DF2": {"on_each_member's_sign": {"agree": 3, "disagree": 0}, "on_each_pair's_order": {"agree": 0, "disagree": 0, "too_close_to_tell": 3}, "mean_difference": 0.01, "mean_absolute_difference_as_percent_of_the_mean_size": 2.8, "mean_absolute_difference_in_changes_between_members_as_percent_of_their_mean_size": 75.0}, "RPBE against rev-vdW-DF2": {"on_each_member's_sign": {"agree": 3, "disagree": 0}, "on_each_pair's_order": {"agree": 1, "disagree": 0, "too_close_to_tell": 2}, "mean_difference": 0.0567, "mean_absolute_difference_as_percent_of_the_mean_size": 10.7, "mean_absolute_difference_in_changes_between_members_as_percent_of_their_mean_size": 300.0}}}]}